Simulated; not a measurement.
{"formula": "CaMg6Al", "space_group": "Amm2", "property": "optical response and colour of a metal", "method": {"name": "r²SCAN", "program": "dft", "known_error": "In our tests on 21 metals, its reflectance near 633 nm missed the measured one by 4 percentage points in the median, but by 19 to 28 in copper, TiN and AuAl₂, and in an earlier test by 38 in VN."}, "notes": ["The spectrum is that of independent particles, without local fields or spin–orbit coupling. The free electrons' damping isn't calculated, but taken as 0.1 eV. The transitions between bands are smeared by 0.1 eV, and their lifetimes, which would smooth peaks and dips, are left out.", "A reflectance is a flat surface's at normal incidence, and the colour is that of its mirror reflection in daylight. They and ε are means over polarisations. The film is free-standing and has that mean ε, and the sunlight is AM1.5G. The sphere is far smaller than the wavelength, and a value for a range is a mean over photon energy.", "The lowest plasmon is taken as the first energy at which ε₁ rises through zero with an ε₂ under 2, or under 5 if that zero is sharp. The strongest peak of energy loss can lie far higher. Over 8 eV ε₁ often grazes zero, so the plasmon can be many eV wide, and another zero could have counted. Its energy hasn't been tested against measurement."], "caution": "The crystal's structure or ground state is in some doubt; see the notes after the results.", "structure": {"cell": {"a": 4.844, "b": 7.694, "c": 10.221}, "sites": [["Ca", "2a", 0, 0, 0], ["Mg", "2a", 0, 0, 0.5649], ["Mg", "2b", 0.5, 0, 0.7578], ["Mg", "4d", 0, 0.2007, 0.2774], ["Mg", "4e", 0.5, 0.2082, 0.4844], ["Al", "2b", 0.5, 0, 0.2053]], "relaxed_in": "r²SCAN", "starting_structure": "a calculated one from the Alexandria database"}, "values": {"unscreened_plasma_energy_of_free_electrons_eV": 5.31, "least_unscreened_plasma_energy_over_polarisations_eV": 5.18, "polarisation_of_plasmon_and_onset": "none, as they are those of the mean ε", "lowest_plasmon_eV": 11.09, "interband_onset_eV": null, "reflectance_percent": {"450 nm": 82, "550 nm": 81, "633 nm": 82, "650 nm": 82}, "permittivity_at_633_nm": {"ε1": -25, "ε2": 16}, "interband_ε2": {"0.5 eV": 132, "0.75 eV": 64, "1 eV": 40, "1.25 eV": 38, "1.5 eV": 34, "2 eV": 15, "3 eV": 4.6, "5 eV": 1.5}, "plasmonic_quality_−ε1/ε2_at_633_nm": 1.5, "colour_CIELAB": {"L*": 92, "a*": 1, "b*": 0, "C*": 1}, "sunlight_absorbed_by_an_opaque_piece_percent": 19, "daylight_through_a_10_nm_film_percent": 23, "width_of_hyperbolic_range_eV": 0.0, "absorption_of_a_small_sphere_in_water_um2_per_um3": {"400 to 700 nm": 10, "700 to 1350 nm": 2.6}, "mean_interband_ε2_from_800_to_2500_nm": 54}, "ground_state": {"method": "r²SCAN", "program": "dft", "energy_above_hull_meV_per_atom": 96, "magnetic_order": "none"}, "notes_on_the_results": {"notes": ["The free electrons' plasma energy is 5.31 eV (5.4 along a, 5.2 along b and 5.3 along c). With the transitions between bands, the lowest plasmon lies at 11.09 eV, where the mean ε₁ rises through zero and ε₂, with the free electrons' part, is 0.09.", "The mean ε₂ of the transitions between bands is already over 1 at 0.3 eV, the lowest energy that is looked at, so no onset is given. A clear window, in which it stays under 1 just above the plasmon, is looked for only where the plasmon lies under 5 eV.", "At 633 nm, depending on the polarisation, it reflects 80% along a, 83% along b and 83% along c, a contrast of 3 points.", "The absorption of a small sphere of it in water has no strong, clear peak between 0.5 and 5 eV, but rises to 355 μm² per μm³ by 5 eV. The sphere's plasmon needs ε₁ near −3.5 and a small ε₂.", "The remaining notes are on the crystal's structure and ground state.", "The crystal's relaxation moved far from the starting structure."]}, "run_times": {"this_property": ["r²SCAN single point with independent-particle optics (8 atoms, 288 k-points, 144-point k-mesh for the optics, 98 bands, k·p interpolation between the k-points): 1.9 min on 4 vCPUs (Intel Xeon)."]}}